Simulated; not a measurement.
{"formula": "CrOCl", "space_group": "Pmmn", "property": "relaxed structure and ground state", "method": {"name": "r²SCAN", "program": "dft", "in_general": "The crystal is relaxed with density functional theory in a plane-wave PAW code, using r²SCAN, a meta-GGA functional, with spin. DFT starts from a learned potential's guess (PET-MAD or PET-OMat) where that lies near the starting structure, and from the starting structure too where the guess goes far. A few collinear magnetic orders are tried wherever a moment survives, and the relaxation keeps the starting symmetry unless such an order lowers it. All this is at 0 K, for perfectly ordered crystals, without zero-point energy, spin–orbit coupling, a Hubbard U or long-range dispersion forces."}, "caution": "Some of these results are doubtful; see the notes after them.", "structure": {"origin_choice": 2, "cell": {"a": 3.192, "b": 3.861, "c": 8.024}, "sites": [["Cr", "2a", 0.25, 0.25, 0.1048], ["O", "2b", 0.25, 0.75, 0.0514], ["Cl", "2b", 0.25, 0.75, 0.6843]], "relaxed_in": "r²SCAN", "starting_structure": "a calculated one from the Materials Project", "before_relaxation": {"space_group": "Pmmn", "origin_choice": 2, "cell": {"a": 3.19, "b": 3.867, "c": 7.952}, "sites": [["Cr", "2a", 0.25, 0.25, 0.106], ["O", "2b", 0.25, 0.75, 0.0522], ["Cl", "2b", 0.25, 0.75, 0.6814]]}}, "values": {"volume_Å3_per_atom": 16.48, "density_g_per_cm3": 3.47, "formation_energy_eV_per_atom": -2.013, "cohesive_energy_eV_per_atom": 4.56, "band_gap_eV": 1.57, "least_direct_gap_eV": 1.73, "magnetic_order": "ferromagnetic", "net_spin_moment_μB_per_formula_unit": 3.0, "largest_atomic_spin_moment_μB": 2.45}, "notes_on_the_results": {"notes": ["Relaxed CrOCl: space group Pmmn, 6 atoms in the primitive cell, 16.48 Å³ per atom, 3.47 g/cm³", "Neighbours: Cr has 4 O (2 at 1.98 and 2 at 2.03 Å) and 2 Cl at 2.33 Å [CrO₄Cl₂ octahedron, angles 82 to 104°]. O has 4 Cr (2 at 1.98 and 2 at 2.03 Å). Cl has 2 Cr at 2.33 Å (87° apart). The shortest Cr–Cr distance is 3.02 Å.", "The strongest bonds, judged by their lengths, form layers, and the shortest contact between those is Cl–Cl at 3.88 Å.", "Formation energy: −2.013 eV per atom, from antiferromagnetic bcc Cr (space group Im-3m), O₂ molecules and Cl₂ molecules.", "Magnetism: undecided, since the lowest states are too close to rank with confidence. One has opposed spins and no net moment, and the results here are for another, which is ferromagnetic, with a net moment of 3.00 μB per formula unit (μ₀M = 0.707 T). The pairs that O bridges at over 140° are Cr–O–Cr at 3.86 Å (155°). The moments within atomic spheres, whose radii are about 0.4 of each atom's shortest bond and so grow with it, are Cr 2.45 μB.", "This is the lowest state found from ten collinear starts. On the structure relaxed from parallel spins, rougher runs with fewer k-points give the states these energies in meV per Cr, by the share of Cr–Cr pairs that are opposed: parallel, 0; none at 3.02 Å, none at 3.86 Å and all at 6.82 Å, 0.0; 1/4 at 3.02 Å, none at 3.86 Å and 1/4 at 6.82 Å, +2.2; 1/4 at 3.02 Å, none at 3.86 Å and 3/4 at 6.82 Å, +2.2; half at 3.02 Å, all at 3.86 Å and half at 6.82 Å, +25. With the full k-points, and relaxed only where that promised a gain, the best other state lies within 0.1 meV per Cr of it. The gap depends on the order: in r²SCAN and on the same k-points, the other state, with opposed spins and no net moment, has a gap that is 0.05 eV wider. In the rougher runs, an opposed order at +2.2 meV per Cr has a gap in r²SCAN that is 0.29 eV wider than parallel spins'. The list leaves out further states, from +6.3 up.", "Band gap (r²SCAN): 1.57 eV, indirect, from the zone-boundary point k = (0, 0, 0.5) to a point near k = (0.31, 0, 0.5). Both edges belong to the majority spin. The least direct gap within one spin is 1.73 eV, at the zone-boundary point k = (0, 0, 0.5). Here k is in the reciprocal axes of the conventional cell."]}, "run_times": {"this_calculation": ["r²SCAN single point, 12 runs: from 3 s (6 atoms, 60 k-points, light settings) to 9 s (24 atoms, 16 k-points, spin-polarised, light settings) on 4 vCPUs (AMD EPYC), summing to 63 s.", "r²SCAN relaxation (6 atoms, 80 k-points, spin-polarised, 8 steps): 10 s on 4 vCPUs (AMD EPYC).", "r²SCAN relaxation, 5 runs (spin-polarised): from 4 s (6 atoms, 448 k-points, 2 steps) to 11 s (24 atoms, 24 k-points, 7 steps) on 16 vCPUs (AMD EPYC), summing to 38 s.", "r²SCAN single point with band energies (6 atoms, 448 k-points, bands at 108 k-points, spin-polarised): 21 s on 16 vCPUs (Intel Xeon).", "r²SCAN single point with band energies, 2 runs (6 atoms, 448 k-points, spin-polarised): 9 s (bands at 11 k-points) and 10 s (bands at 7 k-points) on 4 vCPUs (AMD EPYC).", "Together these used 22 vCPU-minutes."]}}